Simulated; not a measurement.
{"formula": "SrF2", "space_group": "Fm-3m", "property": "elastic stiffness", "method": {"name": "r²SCAN, from the stresses under strains of about 1% with the atoms relaxed, at 0 K", "program": "dft", "known_error": "In our tests of r²SCAN on semiconductors and insulators without moments, the bulk modulus was typically 6% from the measured one (167 crystals), and the shear modulus 4%, mostly too high (57)."}, "notes": ["The constants are the independent ones, in Voigt's notation.", "The first three moduli are a polycrystal's, as Hill's means of Reuss's and Voigt's bounds, and they give the sound speeds and the Debye temperature. The hydrostatic bulk modulus is a single crystal's, in the limit of zero pressure. The minimum conductivity is Cahill's estimate of what vibrations alone would carry in the same solid fully disordered, at high temperature, and isn't the crystal's.", "An elastically stable crystal can still have unstable vibrations.", "The remaining notes are on the crystal's structure and ground state.", "The gap of a halide in r²SCAN is typically 25 to 35% too narrow, by our tests."], "structure": {"cell": {"a": 5.791}, "sites": [["Sr", "4a", 0, 0, 0], ["F", "8c", 0.25, 0.25, 0.25]], "relaxed_in": "r²SCAN", "starting_structure": "a measured one from the Crystallography Open Database"}, "values": {"bulk_modulus_GPa": 74.4, "shear_modulus_GPa": 35.6, "young_modulus_GPa": 92.0, "poisson_ratio": 0.29, "elastically_stable": true, "elastic_constants_GPa": {"C11": 128, "C12": 47.9, "C44": 32.9}, "density_g_per_cm3": 4.3, "hydrostatic_bulk_modulus_GPa": 74.4, "bulk_modulus_bounds_GPa": [74.4, 74.4], "shear_modulus_bounds_GPa": [35.4, 35.7], "universal_anisotropy_index": 0.04, "bulk_over_shear_modulus": 2.09, "young_moduli_along_x_y_z_GPa": [101, 101, 101], "linear_compressibilities_along_x_y_z_per_TPa": [4.48, 4.48, 4.48], "longitudinal_sound_speed_km_per_s": 5.32, "transverse_sound_speed_km_per_s": 2.88, "mean_sound_speed_km_per_s": 3.21, "debye_temperature_K": 378, "minimum_lattice_thermal_conductivity_W_per_m_K": 0.96}, "measured": ["The measured bulk modulus is 71.4 GPa, at 298 K, by ultrasonic pulse superposition, on a single crystal (Jones, thesis, 1976).", "The measured isotropic shear modulus is 35 GPa, at 298 K, by ultrasonic pulse superposition, on a single crystal (Jones, thesis, 1976).", "The measured isotropic Young's modulus is 90 GPa (quoted by Sanghera et al., Materials, 2012).", "The measured hardness is 1.68 GPa, a Vickers hardness, under a 50 g load, by indentation, on a single crystal (Newberg et al., NTIS Report AD-A023 460, 1976).", "The measured Debye temperature is 380 K, from the elastic constants, on a single crystal (Gerlich, Physical Review, 1964).", "The measured elastic constants are C₁₁ = 124.8 GPa and C₄₄ = 31.9 GPa, at 298 K, by ultrasonic pulse superposition, on a single crystal (Jones, thesis, 1976).", "The measured elastic constant C₁₂ is 44.6 GPa, at room temperature, on a single crystal (quoted by Yousefpour and Bhattacharya, arXiv:2612.09144, 2026).", "Crystals usually soften as they warm, so a modulus that is measured at room temperature tends to lie below the true one at 0 K.", "A hardness depends on the load, and on the sample's defects and grain size.", "Measured: C11 123.5 GPa (fluorite, single crystal, 300 K, ultrasonic).", "Measured: C11 124.6 GPa (single crystal, 300 K).", "Measured: C12 45 GPa (cubic, single crystal, 298 K).", "Measured: C12 45 GPa.", "Measured: C12 44.63 GPa (single crystal, 300 K).", "Measured: C44 31.28 GPa (fluorite, single crystal, 300 K, ultrasonic).", "Measured: C44 31.7 GPa.", "Measured: Debye temperature 374.7 K (fluorite, 298 K, from elastic constants, Hill average of single-crystal constants, ultrasonic pulse).", "Measured: Debye temperature 380 K.", "Measured: Poisson's ratio 0.29.", "Measured: Poisson's ratio 0.29 (cubic, 293 K, polycrystal average from single-crystal data).", "Measured: Poisson's ratio 0.29 (cubic, polycrystal, 293 K).", "Measured: Young's modulus 88 GPa (298 K).", "Measured: Young's modulus 89 GPa.", "Measured: bulk modulus 70 GPa (cubic, polycrystal, 293 K).", "Measured: bulk modulus 71.37 GPa (298 K, ultrasonic pulse superposition).", "Measured: bulk modulus 70 GPa (fluorite).", "Measured: density 4.24 g/cm³ (theoretical full density).", "Measured: density 4.24 g/cm³ (293 K).", "Measured: density 4.24 g/cm³ (fluorite).", "Measured: longitudinal speed of sound 5.208 km/s (fluorite, 300 K, Hill average of single-crystal constants, ultrasonic pulse).", "Measured: longitudinal speed of sound 5.208 km/s (300 K, Hill average of single-crystal elastic constants).", "Measured: shear modulus 34.6 GPa (300 K, Hill average of single-crystal elastic constants).", "Measured: shear modulus 34.6 GPa (fluorite, 300 K, Hill average of single-crystal constants, ultrasonic pulse).", "Measured: transverse speed of sound 2.84 km/s (fluorite, polycrystal).", "Measured: transverse speed of sound 2.857 km/s (fluorite, 298 K, Hill average of single-crystal constants, ultrasonic pulse).", "Measured: transverse speed of sound 2.856 km/s (fluorite, 295 K, Hill average of single-crystal constants, ultrasonic pulse)."], "ground_state": {"method": "r²SCAN", "program": "dft", "energy_above_hull_meV_per_atom": 0, "magnetic_order": "none"}, "run_times": {"this_property": ["r²SCAN relaxation in a fixed cell for the elastic constants, 2 runs (3 atoms, 7×7×7 k-mesh, 3 steps): 4 s each on 4 vCPUs (Intel Xeon)."]}}